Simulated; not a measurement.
{"formula": "Na5Nd4Si4O16F", "space_group": "I-4", "property": "point defect", "of": {"defect": "S on F's site"}, "method": {"name": "r²SCAN supercell at one k-point, searched from several starting structures in PBEsol, relaxed in VASP, given its energies by single points in our DFT code, corrected for its size, and set against HSE06's band edges", "program": "VASP 6.6.1 for the supercells' structures, with our DFT code for their energies, our DFT code for the band edges and the permittivity, and pydefect 0.10.1 for the correction", "known_error": "Twenty-four acceptors' levels were 0.26 eV from measured ones on average, and mostly too deep; formation energies were 0.5 eV off for Schottky and Frenkel pairs, nearly all in halides, and a like calculation of neutral oxygen vacancies was 0.8 eV off. All those tests but the oxygen vacancies' had VASP's energies for the supercells, and not our DFT code's. The cells weren't relaxed again in our DFT code, which would usually change the energies only slightly. A capture's relaxation and emission peak are more sensitive to that."}, "notes": ["Charges from +3 to −1 were calculated, in a supercell of 90 atoms whose images lie 11.8 Å apart. There, at one mean-value k-point, away from Γ, VASP relaxed 19 defect structures with PBEsol, and then, with r²SCAN, the best at each charge that the defect held. A relaxation stops, often at its first step in the second functional, once it is predicted to gain under 4 meV more in the first or 8 meV in the second, and that gain is counted. One that runs out of steps may have up to 50 meV left. The size correction (after Kumagai and Oba) uses a static permittivity of 10.3 to 16.3 by axis.", "Aligned by the mean electrostatic potential, HSE06's valence-band top lies 0.79 eV below r²SCAN's, and its conduction-band bottom 0.16 eV above r²SCAN's, whose gap is 5.38 eV with the supercell's settings. The 4f electrons of Nd are held in the core, so any band edge, level or trapping that they would bring is left out. Unless it is said below, a deep level stays put while those edges move, so its depth changes by that edge's shift.", "The remaining notes are on the crystal's structure and ground state.", "Nd is calculated as trivalent, with its 4f electrons held in the core, so their moment and levels are left out. Its PAW file is pslibrary's, regenerated with an added f projector that was set by agreement with VASP.", "The gap in r²SCAN is usually too narrow, but the 4f levels that are left out, above all Pr's and Tb's, can really lie inside a wide gap, and make the real one narrower still."], "caution": "Some of these results are doubtful; see the notes after them.", "structure": {"cell": {"a": 11.922, "c": 5.483}, "sites": [["Na", "2a", 0, 0, 0], ["Na", "8g", 0.0887, 0.3944, 0.4849], ["Nd", "8g", 0.1171, 0.8159, 0.4788], ["Si", "8g", 0.1016, 0.2476, 0.9905], ["O", "8g", 0.0362, 0.2155, 0.7396], ["O", "8g", 0.0464, 0.184, 0.2231], ["O", "8g", 0.106, 0.3835, 0.0293], ["O", "8g", 0.2021, 0.7697, 0.0532], ["F", "2b", 0, 0, 0.5]], "relaxed_in": "r²SCAN", "starting_structure": "a calculated one from the Materials Project"}, "values": {"host_band_gap_eV": 6.32, "stable_charges": [3, 1, -1], "further_charges_may_be_stable": true, "transition_levels": [{"charges": "+3/+1", "above_valence_band_eV": 1.48, "below_conduction_band_eV": 4.85}, {"charges": "+1/-1", "above_valence_band_eV": 2.33, "below_conduction_band_eV": 3.99}], "formation_energy_with_fermi_level_at_valence_band_top_eV": {"+3": null, "+2": -1.16, "+1": null, "0": 2.51, "-1": 4.74}, "formation_energy_with_fermi_level_in_mid_gap_eV": 1.58, "growth_for_these_energies": {"favours_the_defect": "most", "chemical_potentials_from_elements_at_0_K_eV": {"S": -0.23, "F": -4.18}, "in_equilibrium_with": ["solid NaNdSiO₄ from the Materials Project", "solid NaNdS₂ from the Materials Project", "solid Na₂SO₄ from the Materials Project", "solid Na₂Si₂O₅ from the Materials Project", "solid Na₂SiO₃ from the Materials Project"]}, "capture_of_a_carrier": {"charge_before": 0, "captures": "electron", "zero_phonon_line_eV": 4.09, "relaxation_energy_eV": 1.49, "mean_phonon_energy_meV": 51, "huang_rhys_factor": null, "classical_barrier_to_nonradiative_capture_eV": null, "emission_peak_if_radiative_eV": 2.6, "emission_width_at_300_K_eV": 0.74}}, "ground_state": {"method": "r²SCAN", "program": "our DFT code", "energy_above_hull_meV_per_atom": 0, "magnetic_order_without_4f_moments": "none"}, "notes_on_the_results": {"notes": ["The formation energies and levels are from single points in our DFT code with r²SCAN, at the same k-point, on the structures that VASP relaxed: the perfect cell's and the defect's at charges of +3, +2, +1, 0 and −1. The elements' energies are our DFT code's too, as the chemical potentials are. The structures, the spins, the orbitals that decide which states count and the relaxation that follows a capture are VASP's. So are r²SCAN's own gap and band edges above. Our DFT code holds the 4f electrons of Nd in the core too, with an f projector that was set by agreement with VASP.", "The level (+3/+1) takes more than one electron at once (negative U), and there the charge +2 lies 0.24 eV higher. The level (+1/−1) takes more than one electron at once, but there the charge 0 lies 0.09 eV higher, so near that a negative U isn't shown.", "At a charge of −1, it has 1 Na at 2.54 Å, 4 Nd at 2.73 to 2.78 Å and 4 O at 2.95 to 3.04 Å, where F had 4 Nd at 2.60 Å, 8 O at 2.72 to 2.92 Å and 2 Na at 2.74 Å (of which 1 Na is now 3.27 Å away and 4 O are now 3.18 to 3.26 Å away), and lies 0.8 Å off the site. At a charge of +1, it has 4 O at 1.78 to 3.03 Å, 1 Na at 2.42 Å and 1 Nd at 2.79 Å, where F had 4 Nd at 2.60 Å, 8 O at 2.72 to 2.92 Å and 2 Na at 2.74 Å (of which 1 Na is now 4.09 Å away, 3 Nd are now 2.88 to 3.29 Å away and 4 O are now 3.25 to 3.76 Å away), and lies 1.3 Å off the site, and one Na atom has moved 0.9 Å away from the defect's site. At a charge of +3, it has 4 O at 1.69 to 2.64 Å and 1 Na at 2.45 Å, where F had 4 Nd at 2.60 Å, 8 O at 2.72 to 2.92 Å and 2 Na at 2.74 Å (of which 1 Na is now 4.59 Å away, 4 Nd are now 2.96 to 3.46 Å away and 4 O are now 3.50 to 3.95 Å away), and lies 1.5 Å off the site, and one Na atom has moved 1.1 Å away from the defect's site.", "At a charge of 0 the defect can capture an electron from the conduction-band bottom, which frees 4.09 eV. The atoms then move, by 3.9 amu^½ Å in mass-weighted distance, and give 1.49 eV to phonons, so the emission peaks at 2.60 eV. Of that relaxation, 0.43 eV is the correction for the cell's size, mostly for the ions' polarisation beyond it. The motion and its forces are only those within the cell. By the forces that set off that motion, the phonons' mean energy is 51 meV. That makes the band 0.65 eV wide at half its height in the cold, and 0.74 eV at 300 K. The classical barrier to capture and the Huang–Rhys factor are too sensitive to the small forces that were left on the initial structure to be given. Any error in HSE06's gap passes into these energies. This capture is at the level (0/−1), 2.24 eV above the valence-band top and 4.09 eV below the conduction-band bottom. That isn't among the levels above, since the state at a charge of 0 misses being stable by 0.09 eV where it comes nearest. In that state, with one unpaired electron and 55% of the atoms' spin on one S, it has 1 Na at 2.49 Å, 4 O at 2.64 to 3.01 Å and 4 Nd at 2.80 to 2.90 Å, where F had 4 Nd at 2.60 Å, 8 O at 2.72 to 2.92 Å and 2 Na at 2.74 Å (of which 1 Na is now 3.60 Å away and 4 O are now 3.31 to 3.34 Å away), and lies 1.0 Å off the site, and one Na atom has moved 0.7 Å away from the defect's site. Stiff modes rule the phonons' mean energy, so a Huang–Rhys factor made from it would be a lower bound. In our tests in GaN, this method's emission peaks were 0.15 to 0.9 eV too low.", "At a charge of +3 and +1 at least one starting structure didn't settle, or rearranged the whole cell, and is left out.", "F₂ and O₂ are taken as no richer than at 1000 K and 1 bar, and all else is at 0 K. With the Fermi level near enough to the valence-band top, or less than 1.58 eV below the conduction-band bottom, its energy is below zero, so it would form until it had pushed the Fermi level back.", "The size correction reaches 1.7 eV, so the energy at a charge of +3 is less sure. No charge more positive than +3 was calculated, though it may reach one, so a level may be missing, and the formation energy too high. Only the nearest neighbours are listed, so longer bonds may be left out. HSE06 often makes so wide a gap too narrow, by a few tenths of an eV or, in the widest, by over 2 eV, so levels may lie further from one edge or both than is given, and one just inside the true gap may be missed. The edges' error also passes into the formation energies of charged states, and of those with a shallow or localised carrier.", "With two or more holes, this defect may have a lower structure than the search found, since the atoms around it can then bond or move in more ways than were tried. So the values that this is likeliest to change aren't given, and the others are for the structures that were found."]}, "run_times": {"this_property": ["Our DFT code, r²SCAN single point (30 atoms, 24 k-points): 17 s on 4 vCPUs (AMD EPYC).", "Our DFT code, HSE06 single point with band energies (30 atoms, 24 k-points, bands at 1 k-point): 2.0 min on 16 vCPUs (AMD EPYC).", "Our DFT code, r²SCAN single point with band energies (30 atoms, 81 k-points, bands at 4 k-points): 13 s on 16 vCPUs (AMD EPYC).", "Our DFT code, r²SCAN DFPT Γ-point phonons, permittivity and Born charges with their ground state (30 atoms, 24 k-points): 16 min on 16 vCPUs (AMD EPYC).", "pydefect, finite-size charge corrections, 21 runs: 2 to 3 s each on 4 vCPUs, summing to 52 s.", "Our DFT code, r²SCAN single point, 6 runs (90 atoms, 1 k-point): from 24 s (charged cell) to 51 s (spin-polarised, charged cell) on 16 vCPUs (Intel Xeon), summing to 3.2 min.", "Its runs, timed or not, include those on the perfect crystal, and any on an element, but not those behind its hull of competing phases."]}}